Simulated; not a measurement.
{"formula": "CaScBi2", "space_group": "R-3m", "property": "plasma frequency and Fermi velocity", "method": {"name": "r²SCAN+rVV10", "program": "The DFT code and BoltzTraP2 26.3.1", "known_error": "In our tests on 28 metals, its plasma frequencies missed the measured ones by 13% in the median and were mostly too high, most of all in the magnets Fe and FeSn, at 1.7 and 2.6 times the measured."}, "notes": ["BoltzTraP2 interpolated the bands from 208 irreducible k-points. The sums over the Fermi surface are at 300 K, without spin–orbit coupling. The plasma frequency is Drude's, unscreened. All electrons are taken to have one mean free path λ, which isn't calculated. Correlations that make electrons heavier are left out."], "structure": {"cell": {"a": 4.324, "c": 22.223}, "sites": [["Ca", "3a", 0, 0, 0], ["Sc", "3b", 0, 0, 0.5], ["Bi", "6c", 0, 0, 0.2415]], "relaxed_in": "r²SCAN+rVV10", "starting_structure": "a calculated one from the Alexandria database"}, "values": {"plasma_frequency_eV": 3.4, "rms_fermi_velocity_1e5_m_per_s": 5.5, "resistivity_times_mean_free_path_1e-16_ohm_m2": 25.0, "lowest_plasma_frequency_eV": 2.62, "highest_plasma_frequency_eV": 3.73, "resistivity_times_mean_free_path_along_best_axis_1e-16_ohm_m2": 20.3, "resistivity_times_mean_free_path_along_worst_axis_1e-16_ohm_m2": 47.0}, "ground_state": {"method": "r²SCAN+rVV10", "program": "dft", "energy_above_hull_meV_per_atom": 71, "magnetic_order": "none"}, "notes_on_the_results": {"notes": ["The plasma frequency is 3.73 eV in the ab plane and 2.62 along c, with a root mean square of 3.40. On their own k-mesh, these sums have 0.44 states per eV and atom at the Fermi level.", "The resistivity times λ is 20.3 × 10⁻¹⁶ Ω m² in the ab plane and 47.0 along c, with a harmonic mean of 25.0."]}, "run_times": {"this_property": ["r²SCAN+rVV10 single point with band energies, 2 runs (4 atoms, 400 k-points): 22 s (bands at 88 k-points) and 26 s (bands at 208 k-points) on 4 vCPUs (Intel Xeon).", "r²SCAN+rVV10 single point with band energies (4 atoms, 400 k-points, bands at 320 k-points): 7 s on 16 vCPUs (Intel Xeon).", "BoltzTraP2, band interpolation and Boltzmann transport, 2 runs (4 atoms, 4 bands): 6 s (208 irreducible k-points) and 7 s (88 irreducible k-points) on 4 vCPUs (Intel Xeon).", "Together these used 5.9 vCPU-minutes."]}}